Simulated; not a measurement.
{"formula": "NaTl2CaCl5", "space_group": "Cmc2_1", "property": "electric field gradients and quadrupole couplings", "method": {"name": "r²SCAN+rVV10", "program": "dft", "known_error": "In our tests on 74 crystals, 83 quadrupole couplings of various elements lay typically 10% from the measured ones, and within 25% four times in five, though small ones can be far off."}, "notes": ["The gradients are for atoms at rest. Vzz is the tensor's principal value of largest size. A coupling is the size of eQVzz/h, for the isotope's tabulated quadrupole moment Q (Stone, IAEA, INDC(NDS)-0833, 2021). A site's number counts its element's sites in the structure's order.", "Spin–orbit coupling is left out, which can move the gradients at and beside Tl. In our tests it moved some heavy elements' by next to nothing, and Bi's in Bi₂Se₃ by over half.", "We haven't compared a gradient at Tl1 and Tl2 with measurement, so the known error doesn't cover it.", "The remaining notes are on the crystal's structure and ground state.", "Without spin–orbit coupling, the gap in r²SCAN+rVV10 of a halide of Tl or Pb is typically about 10% too narrow.", "With spin–orbit coupling a gap in r²SCAN+rVV10 is usually too narrow, so it needn't be nearer the real one than the gap without."], "caution": "Some of these results are doubtful; see the notes after them.", "values": {"sites": {"Na": {"Vzz_1e21_V_per_m2": -0.89, "asymmetry": 0.94, "isotope": "23Na", "quadrupole_coupling_size_MHz": 2.23, "highest_NQR_line_MHz": 1.27}, "Tl1": {"Vzz_1e21_V_per_m2": 5.82, "asymmetry": 0.49}, "Tl2": {"Vzz_1e21_V_per_m2": -9.41, "asymmetry": 0.81}, "Ca": {"Vzz_1e21_V_per_m2": 1.28, "asymmetry": 0.16, "isotope": "43Ca", "quadrupole_coupling_size_MHz": 1.27, "highest_NQR_line_MHz": 0.27}, "Cl1": {"Vzz_1e21_V_per_m2": -3.4, "asymmetry": 0.01, "Vzz_axis": "at 13° to its shortest bond (to Na)", "isotope": "35Cl", "quadrupole_coupling_size_MHz": 6.71, "highest_NQR_line_MHz": 3.36}, "Cl2": {"Vzz_1e21_V_per_m2": 1.88, "asymmetry": 0.82, "Vzz_axis": "at 30° to its shortest bond (to Ca)", "isotope": "35Cl", "quadrupole_coupling_size_MHz": 3.71, "highest_NQR_line_MHz": 2.05}, "Cl3": {"Vzz_1e21_V_per_m2": 1.8, "asymmetry": 0.55, "Vzz_axis": "along a", "isotope": "35Cl", "quadrupole_coupling_size_MHz": 3.57, "highest_NQR_line_MHz": 1.87}, "Cl4": {"Vzz_1e21_V_per_m2": -2.95, "asymmetry": 0.72, "Vzz_axis": "at 77° to its shortest bond (to Ca)", "isotope": "35Cl", "quadrupole_coupling_size_MHz": 5.82, "highest_NQR_line_MHz": 3.15}, "Cl5": {"Vzz_1e21_V_per_m2": 2.69, "asymmetry": 0.9, "Vzz_axis": "along b (towards a neighbouring Ca)", "isotope": "35Cl", "quadrupole_coupling_size_MHz": 5.32, "highest_NQR_line_MHz": 3.0}}}, "structure": {"cell": {"a": 4.157, "b": 17.722, "c": 13.562}, "sites": [["Na", "4a", 0, 0.023, 0], ["Tl", "4a", 0, 0.3643, 0.1637], ["Tl", "4a", 0, 0.4023, 0.7783], ["Ca", "4a", 0, 0.2868, 0.4461], ["Cl", "4a", 0, 0.0094, 0.6869], ["Cl", "4a", 0, 0.1337, 0.4643], ["Cl", "4a", 0, 0.1849, 0.0753], ["Cl", "4a", 0, 0.2248, 0.8122], ["Cl", "4a", 0, 0.4358, 0.3974]], "relaxed_in": "r²SCAN+rVV10", "starting_structure": "a calculated one from the Alexandria database"}, "ground_state": {"method": "r²SCAN+rVV10", "program": "dft", "energy_above_hull_meV_per_atom": 38, "magnetic_order": "none"}, "notes_on_the_results": {"notes": ["By Löwdin's projections, Cl1's p orbital along the axis of Vzz holds 1.91 electrons, and the two across it 1.80 each on average; Cl4's p orbital along the axis of Vzz holds 1.85 electrons, and the two across it 1.82 each on average; Cl5's p orbital along the axis of Vzz holds 1.84 electrons, and the two across it 1.89 each on average. These counts move charge from anions to cations, so they compare only between sites with like neighbours, and to about 0.03 electron. In our tests an imbalance of under 0.2 electron followed the gradient poorly.", "Where the asymmetry is near 1, Vzz's sign and axis say little.", "The remaining notes are on the crystal's structure and ground state.", "The crystal's relaxation moved far from the starting structure."]}, "run_times": {"this_property": ["r²SCAN+rVV10 single point with electric field gradients (18 atoms, 96 k-points): 21 s on 16 vCPUs (Intel Xeon).", "r²SCAN+rVV10 single point (18 atoms, 96 k-points): 32 s on 16 vCPUs (Intel Xeon).", "Together these used 14 vCPU-minutes."]}}